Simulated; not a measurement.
{"formula": "HfTaCu2Si4", "space_group": "P4mm", "property": "plasma frequency and Fermi velocity", "method": {"name": "r²SCAN", "program": "The DFT code and BoltzTraP2 26.3.1", "known_error": "In our tests on 28 metals, its plasma frequencies missed the measured ones by 13% in the median and were mostly too high, most of all in the magnets Fe and FeSn, at 1.7 and 2.6 times the measured."}, "notes": ["BoltzTraP2 interpolated the bands from 420 irreducible k-points. The sums over the Fermi surface are at 300 K, without spin–orbit coupling. The plasma frequency is Drude's, unscreened. All electrons are taken to have one mean free path λ, which isn't calculated. Correlations that make electrons heavier are left out."], "values": {"plasma_frequency_eV": 3.26, "rms_fermi_velocity_1e5_m_per_s": 6.09, "resistivity_times_mean_free_path_1e-16_ohm_m2": 29.5, "lowest_plasma_frequency_eV": 1.59, "highest_plasma_frequency_eV": 3.83, "resistivity_times_mean_free_path_along_best_axis_1e-16_ohm_m2": 21.7, "resistivity_times_mean_free_path_along_worst_axis_1e-16_ohm_m2": 104}, "structure": {"cell": {"a": 3.609, "c": 8.866}, "sites": [["Hf", "1a", 0, 0, 0], ["Ta", "1b", 0.5, 0.5, 0.4609], ["Cu", "2c", 0.5, 0, 0.7273], ["Si", "1a", 0, 0, 0.5503], ["Si", "1b", 0.5, 0.5, 0.9045], ["Si", "2c", 0.5, 0, 0.2369]], "relaxed_in": "r²SCAN", "starting_structure": "a calculated one from the Open Quantum Materials Database"}, "ground_state": {"method": "r²SCAN", "program": "dft", "energy_above_hull_meV_per_atom": 9, "magnetic_order": "none"}, "notes_on_the_results": {"notes": ["The plasma frequency is 3.83 eV in the ab plane and 1.59 along c, with a root mean square of 3.26. On their own k-mesh, these sums have 0.16 states per eV and atom at the Fermi level.", "The resistivity times λ is 21.7 × 10⁻¹⁶ Ω m² in the ab plane and 104 along c, with a harmonic mean of 29.5."]}, "run_times": {"this_property": ["r²SCAN single point with band energies, 2 runs (8 atoms, 384 k-points): 15 s (bands at 168 k-points) and 17 s (bands at 75 k-points) on 4 vCPUs (AMD EPYC).", "r²SCAN single point with band energies, 3 runs (8 atoms, 384 k-points): from 13 s to 15 s (both of those: bands at 320 k-points) on 16 vCPUs (AMD EPYC), summing to 43 s.", "BoltzTraP2, band interpolation and Boltzmann transport, 3 runs (8 atoms, 3 bands): from 4 s (75 irreducible k-points) to 6 s (420 irreducible k-points) on 4 vCPUs (AMD EPYC), summing to 15 s.", "Together these used 15 vCPU-minutes."]}}